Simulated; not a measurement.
{"formula": "V2CrGa", "space_group": "Ama2", "property": "band gap", "method": {"name": "HSE06, without phonons or spin–orbit coupling", "program": "dft", "known_error": "In our tests HSE06 closed several narrow gaps, of up to 0.3 eV, and an optical one of 0.75 eV. A zero can also be false where the real crystal has a lower symmetry."}, "notes": ["The remaining notes are on the crystal's structure and ground state.", "r²SCAN puts the magnetic metals Cr, Fe and Co too low in energy beside many of their compounds, so one that has been made can seem unstable, most of all where that element is among its competing phases.", "r²SCAN can give a metal moments that are too large, or that the real one lacks, and can choose the wrong order.", "r²SCAN's large moments on V made several metals' volumes over 5% too large in our tests."], "caution": "The crystal's structure or ground state is in some doubt; see the notes after the results.", "structure": {"cell": {"a": 4.792, "b": 6.826, "c": 6.808}, "sites": [["V", "4a", 0, 0, 0], ["V", "4b", 0.25, 0.1267, 0.377], ["Cr", "4b", 0.25, 0.3685, 0.1206], ["Ga", "4b", 0.25, 0.2476, 0.7481]], "relaxed_in": "r²SCAN", "starting_structure": "a calculated one from the Open Quantum Materials Database"}, "values": {"band_gap_eV": 0.0}, "ground_state": {"method": "r²SCAN", "program": "dft", "energy_above_hull_meV_per_atom": 46, "band_gap_eV": 0.0, "magnetic_order": "ferrimagnetic"}, "notes_on_the_results": {"notes": ["Neither spin has a gap at the Fermi level in HSE06.", "The remaining notes are on the crystal's structure and ground state.", "In its magnetic order, a distortion shifts atoms by up to 0.04 Å, which is averaged out in the structure that is given."]}, "run_times": {"this_property": ["HSE06 single point with band energies (8 atoms, 128 k-points, bands at 10 k-points, spin-polarised): 9.5 min on 16 vCPUs (AMD EPYC).", "HSE06 single point (8 atoms, 128 k-points, spin-polarised): 93 s on 16 vCPUs (AMD EPYC).", "Together these used 2.9 vCPU-hours."]}}